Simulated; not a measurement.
{"formula": "SmSF", "space_group": "P4/nmm", "property": "band gap", "method": {"name": "HSE06, without phonons or spin–orbit coupling", "program": "our DFT code", "known_error": "In our tests on six semiconductors with 4f electrons in the core, HSE06's gap was narrower than the measured one, mostly an edge of absorption, by 0.35 eV on average and by up to 0.6."}, "notes": ["Real 4f levels can lie within the gap, and absorb light below it.", "The remaining notes are on the crystal's structure and ground state.", "Sm is calculated as trivalent, with its 4f electrons held in the core, so their moment and levels are left out. Its PAW file is pslibrary's, regenerated with an added f projector that was set by agreement with VASP."], "values": {"band_gap_eV": 2.14, "gap_type": "direct", "valence_top_at": "Γ", "conduction_bottom_at": "Γ", "least_direct_gap_eV": 2.14}, "measured": ["Measured: band gap 2.53 eV (optical absorption edge)."], "structure": {"origin_choice": 2, "cell": {"a": 3.875, "c": 6.878}, "sites": [["Sm", "2c", 0.25, 0.25, 0.2274], ["S", "2c", 0.25, 0.25, 0.6473], ["F", "2a", 0.75, 0.25, 0]], "relaxed_in": "r²SCAN", "starting_structure": "a measured one from the Crystallography Open Database"}, "ground_state": {"method": "r²SCAN", "program": "our DFT code", "energy_above_hull_meV_per_atom": 0, "band_gap_eV": 1.65, "magnetic_order_without_4f_moments": "none"}, "run_times": {"this_property": ["Our DFT code, HSE06 single point with band energies (6 atoms, 108 k-points, bands at 2 k-points): 24 s on 16 vCPUs (AMD EPYC)."]}}